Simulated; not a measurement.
{"formula": "La3NpO4Cl4", "space_group": "P4mm", "property": "magnetic ground state among collinear orders", "method": {"name": "r²SCAN+U (U = 1 eV on Np)", "program": "dft", "known_error": "Our tests don't give its error for the magnetic order of a compound of Np or Pu, and it can choose the wrong order, or give one to a crystal that really has none."}, "notes": ["The moments are spins alone, and a site's is that within a sphere whose radius is about 0.4 of its atom's shortest bond.", "The values with spin–orbit coupling rest on a further run, with no atom moved and the spins started along c. All the others leave it out. A small change in an actinide's spin doesn't show that the coupling matters little.", "The moments on neptunium are the spins alone, without the orbital moment, which opposes the spin and is usually as large or larger. The real moments on neptunium, and their order, may be quite different, or they may vanish.", "With spin–orbit coupling a gap in r²SCAN+U is usually too narrow, so it needn't be nearer the real one than the gap without."], "caution": "Some of these results are doubtful; see the notes after them.", "values": {"magnetic_order": "ferromagnetic", "kind_of_order_is_decided_in_this_method": false, "net_moment_μB_per_formula_unit": 4.0, "magnetisation_T": 0.2, "site_moments_μB": {"Np": 3.42}, "with_spin_orbit": {"sizes_of_spin_moments_μB": {"Np": 3.29}, "net_spin_moment_μB_per_formula_unit": 3.88}, "without_it_on_the_same_k_points": {"sizes_of_spin_moments_μB": {"Np": 3.42}, "net_spin_moment_μB_per_formula_unit": 4.0}, "list_of_orders": [{"order": "parallel spins", "energy_meV_per_magnetic_atom": 0}, {"order": "spins opposed in none of the Np–Np pairs at 4.10 Å, none at 5.80 Å and all at 13.87 Å", "energy_meV_per_magnetic_atom": 0.0}, {"order": "spins opposed in 1/4 of the Np–Np pairs at 4.10 Å, half at 5.80 Å and none at 13.87 Å", "energy_meV_per_magnetic_atom": 1.1}, {"order": "spins opposed in half of the Np–Np pairs at 4.10 Å, all at 5.80 Å and none at 13.87 Å", "energy_meV_per_magnetic_atom": 1.3}, {"order": "spins opposed in all of the Np–Np pairs at 4.10 Å, none at 5.80 Å and all at 13.87 Å", "energy_meV_per_magnetic_atom": 2.6}]}, "structure": {"cell": {"a": 4.099, "c": 13.869}, "sites": [["La", "1a", 0, 0, 0], ["La", "1a", 0, 0, 0.4961], ["La", "1b", 0.5, 0.5, 0.6721], ["Np", "1b", 0.5, 0.5, 0.1747], ["O", "2c", 0.5, 0, 0.0877], ["O", "2c", 0.5, 0, 0.5841], ["Cl", "1a", 0, 0, 0.2682], ["Cl", "1a", 0, 0, 0.7697], ["Cl", "1b", 0.5, 0.5, 0.3982], ["Cl", "1b", 0.5, 0.5, 0.9028]], "relaxed_in": "r²SCAN+U (U = 1 eV on Np)", "starting_structure": "a calculated one, made by putting other elements into a structure from the Materials Project or the Crystallography Open Database and relaxing it with the learned potential PET-OMat"}, "ground_state": {"method": "r²SCAN+U", "program": "dft", "energy_above_hull_meV_per_atom": 2}, "notes_on_the_results": {"notes": ["By their coarse meshes of k-points, the list's energies can be several meV off.", "The magnetic order is undecided, since the lowest states are too close to rank with confidence. One of them has opposed spins and no net moment, and the values are for another.", "This is the lowest state found from nine collinear starts. The list's distances and energies, per Np, are from rougher runs with fewer k-points, on the structure relaxed from parallel spins. With the full k-points, and relaxed only where that promised a gain, the best other state lies within 0.1 meV per Np of it. In the rougher runs, an opposed order at +2.6 meV per Np has a gap in r²SCAN+U that is 0.17 eV wider than parallel spins'. The list leaves out further states, from +1.3 up.", "An order of the f orbitals shifts atoms by up to 0.02 Å, which is averaged out in the structure that is given. Before that averaging, Np has 4 O (1 at 2.34, 2 at 2.38 and 1 at 2.41 Å).", "The electrons with a U may settle in several states, and this is the lowest that a search found in this cell. The orbitals with a U have less symmetry than the starting structure, and the atoms were free to follow. A run that starts from free atoms' orbitals, with high parallel spins, ends instead in another insulating state. That lies 58 meV per atom above the lowest state that a search of the orbitals finds, with both on a starting guess that a learned potential had relaxed and DFT hadn't."]}}